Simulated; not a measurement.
{"formula": "C14H12BrNO4", "space_group": "C2", "property": "effective masses", "method": {"name": "r²SCAN+rVV10 without spin–orbit coupling or phonons, as the bare bands' conductivity masses, averaged over each edge's carriers at 300 K", "program": "The DFT code and BoltzTraP2 26.3.1"}, "notes": ["A carrier's mass is the harmonic mean over directions.", "The distance to the next band is the least at one k-point, among the states within 0.1 eV of the edge.", "A density-of-states mass gives the effective density of states at 300 K, and can lie under the conductivity mass where a band isn't parabolic.", "Values are capped at 50 mₑ. A heavier mass is only rough, and the interpolation's noise can make it far too light.", "Coordinates of k are in the reciprocal axes of the conventional cell.", "The remaining notes are on the crystal's structure and ground state.", "In a crystal of molecules, the gap in r²SCAN+rVV10 was typically 35 to 45% narrower than by G₀W₀ in our tests."], "caution": "Some of these results are doubtful; see the notes after them.", "values": {"electron_mass_mₑ": 13, "electron_masses_by_direction_mₑ": {"at 3° from [10−1]": 7.9, "at 10° from [101]": 16, "along b": 23}, "electron_density_of_states_mass_mₑ": 8.0, "effective_density_of_conduction_states_at_300_K_per_cm3": 5.7e+20, "conduction_bottom_at": "Γ", "distance_to_the_next_conduction_band_eV": 0.01, "hole_mass_mₑ": 31, "hole_masses_by_direction_mₑ": {"along c": 14, "normal to the bc plane": "over 50", "along b": "over 50"}, "hole_density_of_states_mass_mₑ": 15, "effective_density_of_valence_states_at_300_K_per_cm3": 1.5e+21, "valence_top_at": "zone-boundary point k = (1, 0, −0.5)", "distance_to_the_next_valence_band_eV": 0.0}, "structure": {"cell": {"a": 12.641, "b": 7.541, "c": 14.251, "beta": 105.61}, "sites": [["C", "4c", 0.002, 0.0102, 0.227], ["C", "4c", 0.0253, 0.7519, 0.8749], ["C", "4c", 0.0303, 0.6496, 0.204], ["C", "4c", 0.0388, 0.9331, 0.8638], ["C", "4c", 0.0572, 0.9086, 0.307], ["C", "4c", 0.0724, 0.7265, 0.2953], ["C", "4c", 0.1026, 1, 0.4017], ["C", "4c", 0.1298, 0.6071, 0.3783], ["C", "4c", 0.17, 0.4601, 0.6831], ["C", "4c", 0.1795, 0.6405, 0.6688], ["C", "4c", 0.2104, 0.3837, 0.7744], ["C", "4c", 0.2295, 0.1702, 0.162], ["C", "4c", 0.2306, 0.7476, 0.7472], ["C", "4c", 0.2386, 0.9899, 0.1468], ["H", "4c", 0.0059, 0.1517, 0.7629], ["H", "4c", 0.041, 0.5084, 0.1949], ["H", "4c", 0.0586, 0.6897, 0.9454], ["H", "4c", 0.048, 0.2913, 0.6032], ["H", "4c", 0.0801, 1.0143, 0.9255], ["H", "4c", 0.1088, 0.4174, 0.5349], ["H", "4c", 0.1476, 0.6968, 0.5967], ["H", "4c", 0.1758, 0.2432, 0.5987], ["H", "4c", 0.2154, 0.979, 0.5278], ["H", "4c", 0.2047, 0.2416, 0.7839], ["H", "4c", 0.206, 0.932, 0.0754], ["H", "4c", 0.2394, 0.8882, 0.7363], ["O", "4c", 0.0732, 0.1488, 0.4192], ["O", "4c", 0.0756, 0.5476, 0.4318], ["O", "4c", 0.1786, 0.9086, 0.4636], ["O", "4c", 0.2301, 0.5703, 0.3837], ["N", "4c", 0.1219, 0.3469, 0.6003], ["Br", "4c", 0.1588, 0.3169, 0.0545]], "relaxed_in": "r²SCAN+rVV10", "starting_structure": "a measured one from the Crystallography Open Database"}, "ground_state": {"method": "r²SCAN+rVV10", "program": "dft", "energy_above_hull_meV_per_atom": 221, "magnetic_order": "none"}, "notes_on_the_results": {"notes": ["Holes, whose edge lies at the zone-boundary point k = (1, 0, −0.5): 14.2 mₑ along c, 67 normal to the bc plane and 99 along b, with a harmonic mean of 31.5. Their density-of-states mass, with all bands and valleys, is 15.3 mₑ. At the edge's own wavevector, the next band lies 0.12 eV lower. Among the states within 0.1 eV of the edge, that vertical distance falls to zero.", "HSE06 puts the valence top at Γ, so the holes' masses may differ from these.", "The remaining notes are on the crystal's structure and ground state.", "Its volume ends 7% smaller than in the measured structure from which it began. The calculation leaves out thermal and zero-point expansion."], "on_the_method": {"known_error": "We have no test on crystals of molecules or on bands as narrow as its electrons' and holes', whose masses depend strongly on the functional, and whose real carriers often hop as small polarons."}}, "run_times": {"this_property": ["r²SCAN+rVV10 single point with band energies, 6 runs (64 atoms, 18 k-points): from 8 s (bands at 1 k-point) to 4.2 min (bands at 320 k-points) on 16 vCPUs, summing to 9.3 min.", "BoltzTraP2, band interpolation and Boltzmann transport (64 atoms, 7 bands, 164 irreducible k-points): 4 s on 4 vCPUs (AMD EPYC).", "Together these used 2.5 vCPU-hours."]}}